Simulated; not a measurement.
{"formula": "CuSe6F2", "space_group": "P-1", "property": "electric field gradients and quadrupole couplings", "method": {"name": "r²SCAN+rVV10", "program": "dft", "known_error": "In our tests on 74 crystals, none a known magnet or with a U, 83 quadrupole couplings lay typically 10% from the measured ones, but small ones can be far off, and in four salts with nearly degenerate d orbitals Fe's Mössbauer splittings were mostly 1.6 to 3 times too large."}, "notes": ["The gradients are for atoms at rest. Vzz is the tensor's principal value of largest size. A coupling is the size of eQVzz/h, for the isotope's tabulated quadrupole moment Q (Stone, IAEA, INDC(NDS)-0833, 2021). A site's number counts its element's sites in the structure's order.", "The gradients are those of the magnetic state, whose order, uneven filling of the orbitals or slight distortion can give a site a gradient or an asymmetry that the structure's symmetry forbids. Where it makes a site's atoms differ, the largest is given. An NQR line leaves out the hyperfine field of that order, which would split it.", "The remaining notes are on the crystal's structure and ground state.", "Without a U, the gap in r²SCAN+rVV10 of a compound with moments on an open d shell can be several times too narrow.", "r²SCAN+rVV10 can choose the wrong magnetic order, or give one to a crystal that really has none."], "caution": "The crystal's structure or ground state is in some doubt; see the notes after the results.", "values": {"sites": {"Cu": {"Vzz_1e21_V_per_m2": -4.01, "asymmetry": 0.61, "Vzz_axis": "at 89° to its shortest bond (to F)", "isotope": "63Cu", "quadrupole_coupling_size_MHz": 21.3, "highest_NQR_line_MHz": 11.3}, "Se1": {"Vzz_1e21_V_per_m2": -67.1, "asymmetry": 0.27}, "Se2": {"Vzz_1e21_V_per_m2": -63.2, "asymmetry": 0.3}, "Se3": {"Vzz_1e21_V_per_m2": -43.8, "asymmetry": 0.31}, "F": {"Vzz_1e21_V_per_m2": 11.3, "asymmetry": 0.21}}}, "structure": {"cell": {"a": 4.2, "b": 7.05, "c": 7.146, "alpha": 76.4, "beta": 104.73, "gamma": 96.57}, "sites": [["Cu", "1a", 0, 0, 0], ["Se", "2i", 0.2104, 0.7858, 0.5229], ["Se", "2i", -0.0128, 0.4238, 0.2229], ["Se", "2i", 0.203, 0.2753, 0.7567], ["F", "2i", 0.3572, 0.0581, 0.1886]], "relaxed_in": "r²SCAN+rVV10", "starting_structure": "a calculated one from the Alexandria database"}, "ground_state": {"method": "r²SCAN+rVV10", "program": "dft", "energy_above_hull_meV_per_atom": 111, "magnetic_order": "antiferromagnetic"}, "notes_on_the_results": {"notes": ["By Löwdin's projections, Cu's d orbitals hold 9.38 electrons, and dxy + dx²−y² − (dxz + dyz)/2 − dz² is −0.46, with z along the axis of Vzz. These counts move charge from anions to cations, so they compare only between sites with like neighbours, and to about 0.03 electron. A positive imbalance makes Vzz more positive, but uneven p orbitals, which aren't counted, often outweigh it.", "The remaining notes are on the crystal's structure and ground state.", "The crystal's relaxation moved far from the starting structure.", "Started from a learned potential's guess instead, DFT relaxes the crystal into another form, with space group C2/m and 21.99 Å³ per atom, which is 10 meV per atom lower, and which the energy above the hull doesn't count."]}, "run_times": {"this_property": ["r²SCAN+rVV10 single point with electric field gradients (18 atoms, 120 k-points, spin-polarised): 59 s on 16 vCPUs (AMD EPYC).", "r²SCAN+rVV10 single point (18 atoms, 120 k-points, spin-polarised): 73 s on 16 vCPUs (AMD EPYC).", "Together these used 35 vCPU-minutes."]}}